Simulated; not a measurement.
{"series": "Fe on In's site in different crystals, at a charge of +1, as a scatterer of heat", "what_changes": "the host, in order of its own conductivity", "about": "These values are gathered from the members' own records, and the series may have further members that aren't given here. A pair of members is compared in the methods that have both. The methods disagree on it if two put it in opposite orders, each by more than any stated margin, and it's otherwise too close to tell if one is within that margin. Signs are counted likewise. A percentage is null where the mean size is within the margin. Agreement between methods doesn't show that they're right.", "quantities": [{"quantity": "the thermal resistivity that 1e20 defects per cm³ add at 300 K, in m K/kW", "methods_and_checks": ["Each value is from VASP's force constants in that method, our T-matrix for one defect, and phono3py's Boltzmann equation, with our own sum over the three lowest branches. HSE06 and PBEsol take part of their force constants from r²SCAN, so the three aren't independent. Scattering by free carriers is left out, and for dopants that give them the measured added resistivity is typically four times r²SCAN's. For other impurities r²SCAN's is typically off by a factor of 1.6, either way. Both missed our pass mark of 1.5. Defects nearly always lower the conductivity, so the tally of signs says little here."], "members": [{"member": "In2O3", "note": "It's at 8a (0, 0, 0).", "r²SCAN": 8.81, "HSE06": 7.59, "PBEsol": 12.3}, {"member": "ordered InGaZnO4", "r²SCAN": 8.02, "HSE06": 6.5, "PBEsol": 13.3}], "agreement": {"all methods": {"on_each_member's_sign": {"agree": 2, "disagree": 0}, "on_each_pair's_order": {"agree": 0, "disagree": 1}}, "HSE06 against r²SCAN": {"on_each_member's_sign": {"agree": 2, "disagree": 0}, "on_each_pair's_order": {"agree": 1, "disagree": 0}, "mean_difference": -1.37, "mean_absolute_difference_as_percent_of_the_mean_size": 16.3, "mean_absolute_difference_in_changes_between_members_as_percent_of_their_mean_size": 38.0}, "PBEsol against r²SCAN": {"on_each_member's_sign": {"agree": 2, "disagree": 0}, "on_each_pair's_order": {"agree": 0, "disagree": 1}, "mean_difference": 4.39, "mean_absolute_difference_as_percent_of_the_mean_size": 52.1, "mean_absolute_difference_in_changes_between_members_as_percent_of_their_mean_size": 226.6}}}, {"quantity": "the fall in the conductivity, as a mean over directions, at 300 K with 1e20 defects per cm³, in per cent", "methods_and_checks": ["Each value is from VASP's force constants in that method, our T-matrix for one defect, and phono3py's Boltzmann equation, with our own sum over the three lowest branches. HSE06 and PBEsol take part of their force constants from r²SCAN, so the three aren't independent. Scattering by free carriers is left out, and for dopants that give them the measured added resistivity is typically four times r²SCAN's. For other impurities r²SCAN's is typically off by a factor of 1.6, either way. Both missed our pass mark of 1.5. Defects nearly always lower the conductivity, so the tally of signs says little here."], "members": [{"member": "In2O3", "note": "It's at 8a (0, 0, 0).", "r²SCAN": 10.2, "HSE06": 8.5, "PBEsol": 13.0}, {"member": "ordered InGaZnO4", "r²SCAN": 16.5, "HSE06": 14.2, "PBEsol": 23.7}], "agreement": {"margin": 1.0, "all methods": {"on_each_member's_sign": {"agree": 2, "disagree": 0}, "on_each_pair's_order": {"agree": 1, "disagree": 0}}, "HSE06 against r²SCAN": {"on_each_member's_sign": {"agree": 2, "disagree": 0}, "on_each_pair's_order": {"agree": 1, "disagree": 0}, "mean_difference": -2.0, "mean_absolute_difference_as_percent_of_the_mean_size": 15.0, "mean_absolute_difference_in_changes_between_members_as_percent_of_their_mean_size": 9.5}, "PBEsol against r²SCAN": {"on_each_member's_sign": {"agree": 2, "disagree": 0}, "on_each_pair's_order": {"agree": 1, "disagree": 0}, "mean_difference": 5.0, "mean_absolute_difference_as_percent_of_the_mean_size": 37.5, "mean_absolute_difference_in_changes_between_members_as_percent_of_their_mean_size": 69.8}}}, {"quantity": "the guest's mean stiffness against being moved alone, as a change in per cent from that of the atom that it replaces", "methods_and_checks": ["Each value is from VASP's force constants in that method, our T-matrix for one defect, and phono3py's Boltzmann equation, with our own sum over the three lowest branches. HSE06 and PBEsol take part of their force constants from r²SCAN, so the three aren't independent. Scattering by free carriers is left out, and for dopants that give them the measured added resistivity is typically four times r²SCAN's. For other impurities r²SCAN's is typically off by a factor of 1.6, either way. Both missed our pass mark of 1.5."], "members": [{"member": "In2O3", "note": "It's at 8a (0, 0, 0).", "r²SCAN": 2.0, "HSE06": 4.0, "PBEsol": 4.0}, {"member": "ordered InGaZnO4", "r²SCAN": 0.0, "HSE06": 2.0, "PBEsol": 4.0}], "agreement": {"margin": 2.0, "all methods": {"on_each_member's_sign": {"agree": 0, "disagree": 0, "too_close_to_tell": 2}, "on_each_pair's_order": {"agree": 0, "disagree": 0, "too_close_to_tell": 1}}, "HSE06 against r²SCAN": {"on_each_member's_sign": {"agree": 0, "disagree": 0, "too_close_to_tell": 2}, "on_each_pair's_order": {"agree": 0, "disagree": 0, "too_close_to_tell": 1}, "mean_difference": 2.0, "mean_absolute_difference_as_percent_of_the_mean_size": null, "mean_absolute_difference_in_changes_between_members_as_percent_of_their_mean_size": null}, "PBEsol against r²SCAN": {"on_each_member's_sign": {"agree": 0, "disagree": 0, "too_close_to_tell": 2}, "on_each_pair's_order": {"agree": 0, "disagree": 0, "too_close_to_tell": 1}, "mean_difference": 3.0, "mean_absolute_difference_as_percent_of_the_mean_size": null, "mean_absolute_difference_in_changes_between_members_as_percent_of_their_mean_size": null}}}]}